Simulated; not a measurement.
{"formula": "Mg3Ni4Ge4", "space_group": "Immm", "property": "electric field gradients and quadrupole couplings", "method": {"name": "r²SCAN", "program": "our DFT code", "known_error": "In our tests on 74 crystals, 83 quadrupole couplings of various elements lay typically 10% from the measured ones, and within 25% four times in five, though small ones can be far off."}, "notes": ["The gradients are for atoms at rest. Vzz is the tensor's principal value of largest size. A coupling is the size of eQVzz/h, for the isotope's tabulated quadrupole moment Q (Stone, IAEA, INDC(NDS)-0833, 2021). A site's number counts its element's sites in the structure's order.", "The gradient at Ni is less sure than the known error says. In our repeats of gradients over 0.3 × 10²¹ V/m² that passed our other checks, our DFT code's and VASP's sizes differed by over a quarter at 17 of 48 sites of Ni and 12 of 44 of Ir, against 4% of all others."], "caution": "Some of these results are doubtful; see the notes after them.", "structure": {"cell": {"a": 3.865, "b": 6.706, "c": 12.531}, "sites": [["Mg", "2a", 0, 0, 0], ["Mg", "4j", 0.5, 0, 0.3734], ["Ni", "8l", 0, 0.307, 0.3232], ["Ge", "4h", 0, 0.1887, 0.5], ["Ge", "4i", 0, 0, 0.2227]], "relaxed_in": "r²SCAN", "starting_structure": "a calculated one from the Alexandria database"}, "values": {"sites": {"Mg1": {"Vzz_1e21_V_per_m2": -0.41, "asymmetry": 0.15, "Vzz_axis": "along c (towards a neighbouring Ge)", "isotope": "25Mg", "quadrupole_coupling_size_MHz": 1.96, "highest_NQR_line_MHz": 0.587}, "Mg2": {"Vzz_1e21_V_per_m2": 0.36, "asymmetry": 0.84, "Vzz_axis": "along b", "isotope": "25Mg", "quadrupole_coupling_size_MHz": 1.73, "highest_NQR_line_MHz": 0.469}, "Ni": {"Vzz_1e21_V_per_m2": -2.25, "asymmetry": 0.38, "isotope": "61Ni", "quadrupole_coupling_size_MHz": 8.81, "highest_NQR_line_MHz": 4.51}, "Ge1": {"Vzz_1e21_V_per_m2": -8.42, "asymmetry": 0.35, "isotope": "73Ge", "quadrupole_coupling_size_MHz": 39.9, "highest_NQR_line_MHz": 6.59}, "Ge2": {"Vzz_1e21_V_per_m2": 8.56, "asymmetry": 0.24, "isotope": "73Ge", "quadrupole_coupling_size_MHz": 40.6, "highest_NQR_line_MHz": 6.73}}}, "ground_state": {"method": "r²SCAN", "program": "our DFT code", "energy_above_hull_meV_per_atom": 59, "magnetic_order": "none"}, "notes_on_the_results": {"notes": ["At Ni, Ge1 and Ge2, a coarser mesh of k-points may change the gradient by up to a quarter, or by 0.04 × 10²¹ V/m² where it is small.", "Where the asymmetry is near 1, Vzz's sign and axis say little."]}, "run_times": {"this_property": ["Our DFT code, r²SCAN single point with electric field gradients (11 atoms, 1,280 k-points): 13 s on 16 vCPUs (AMD EPYC).", "Our DFT code, r²SCAN single point with electric field gradients (11 atoms, 540 k-points): 48 s on 4 vCPUs (Intel Xeon).", "Together these used 6.7 vCPU-minutes."]}}